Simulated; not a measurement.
{"step": "Rh(CH2CHCHCH2)* + O* → Rh* + CH2CHCH(CH2)O*", "face": "Rh(100)", "about": "Part of a network of reactions for the thermal atomic layer deposition of Rh on itself. The slab was cut from the crystal at rev-vdW-DF2's lattice (a = 3.811 Å), and is 7.6 Å thick, with its lowest 60% of atoms held. In rev-vdW-DF2 its surface energy is 14% above that of the lowest face that was tried, (111). In rev-vdW-DF2's tests of this slab with Cl, CO and an adatom, a finer k-mesh than the energies' moved an energy of adsorption by up to 0.01 eV (0.6%), a wider cell (where the site was the same) by 0.007 eV (0.4%), and more held layers by 0.02 eV (1.1%), where the percentages are of those energies' mean size.", "method": "Plane-wave PAW DFT in our DFT code. rev-vdW-DF2 made the structures and vibrations, from starts that learned potentials proposed, and r²SCAN+rVV10, optB88-vdW and RPBE are single points on those structures. optB88-vdW is close kin to rev-vdW-DF2, so their agreement shows little, and RPBE has no dispersion, so it binds large fragments too weakly. A star marks what is adsorbed. Each fragment is alone in its cell on a clean face, where a film that grows is crowded and rough. Energies are electronic, with no zero-point energy unless they say so. The slab is Rh80, with its lowest 48 atoms held, in a cell of 1.16 nm² by 27.5 Å, with a dipole correction. Its k-mesh is 2×2 shifted for structures and 3×3 for energies, which are extrapolated from a Gaussian smearing of 0.2 eV. Each energy had a search for lower electronic states. rev-vdW-DF2's also tested for a magnet, and the other methods have spin only where it found one. Wavenumbers are with the slab held still, so by the reduced mass the stretch of a bond to one of its atoms is too low, by up to about half where that atom is much the lighter. Reactants and products are each at their lowest found, and apart, from runs that aren't among those timed here. Atoms count as bonded within 1.22 times the sum of their covalent radii plus 0.1 Å, and hollows of different stacking aren't told apart.", "search": "The learned potential PET-MAD began 64 scans, and refined the lowest, which it also tried at 24 other places. Another learned potential climbed from 32 copies of the lowest tops. DFT tried 3 of the lowest paths, and a lower one may exist. Moves between sites and conformers are taken to be faster than the step. One calculator jumped between all these structures, which is the likely cause of any warning on its trajectory's energy.", "known_errors": ["Against 15 barriers of small molecules on Ru, Rh, Ir and NiAl, derived from measurements (three are those of functionals that match molecular beams, one of them RPBE), the mean absolute error was 0.41 eV (46% of the mean size) in rev-vdW-DF2, 0.50 (55%) in r²SCAN+rVV10, 0.35 (39%) in optB88-vdW and 0.16 (18%) in RPBE. On average rev-vdW-DF2 put the 7 from the gas 0.56 eV (77%) too low, the 5 splittings on the surface 0.29 eV (31%) too low and the 3 recombinations 0.28 eV (22%) too high. In rev-vdW-DF2, 29 differences between them of over 0.2 eV (0.87 on average) were 58% off, and 86% had the right sign. So rev-vdW-DF2 missed our pass mark (0.2 eV and 25%, with differences under 50% off and 85% right in sign). RPBE met it. Trends between faces are barely tested. No measured case had a halogen, a precursor or a large ligand, or was on Mo or a silicide.", "In all 26 whole reactions that were checked against tabulated enthalpies (of metal halides, carbonyls and RuO₄), all four methods put the way from the gaseous precursor to the film too far uphill, by a mean 1.6 to 1.9 eV a molecule (47% to 57% of the mean size). Their spread doesn't show this error, and how it's shared among the steps is unknown.", "A random 162 steps were searched again on PET-MAD alone, about three times as hard and from another seed. In rev-vdW-DF2 its top was over 0.1 eV lower (about 14% of a typical barrier) in 24, and that much higher in 11. Only 10 of the lower ones were converged saddles that lead to the products, and those were at most 0.5 eV lower.", "As a test of the program alone, VASP made r²SCAN+rVV10 single points on the same structures for 1099 steps of smaller fragments without spin. Its barriers differed from our DFT code's by a mean 0.004 eV (0.6% of their mean size), and by at most 0.03."], "outcome": "The top is a saddle that was converged on DFT's forces, with a negative curvature along its mode. DFT relaxations from its two sides gave the structures before and after it. Those could stop at 0.05 eV/Å, so either may be a shelf and no true minimum. The Rh–C distance is already 2.72 Å in the minimum before this saddle, which is past what counts as a bond. ", "top_above_the_reactants_eV": {"rev-vdW-DF2": 1.82, "r²SCAN+rVV10": 1.93, "optB88-vdW": 1.8, "RPBE": 2.03, "range": "0.23 eV, 12% of their mean size (0.13 eV without RPBE)"}, "reaction_energy_eV": {"rev-vdW-DF2": 0.64, "r²SCAN+rVV10": 0.7, "optB88-vdW": 0.62, "RPBE": 0.75, "range": "0.13 eV, 19% of their mean size (0.08 eV without RPBE)", "signs": "agree"}, "rates": {"about": "By transition-state theory, at kT/h over the highest in free energy of the top and the two sides, with no tunnelling, diffusion or count of equivalent paths. Where two fragments meet, a constant is per site, and is to be multiplied by both coverages. The adsorbate's atoms vibrate harmonically on a rigid slab, with imaginary modes and those under 50 cm⁻¹ raised to that, which understates the entropy of what is loosely bound.", "°C": [200, 300, 400], "forward": {"rev-vdW-DF2_zero_point_change_to_the_top_eV": -0.05, "rev-vdW-DF2_prefactor_over_the_top_at_300_°C_per_s": "1.4e+12", "log10_rate_constant_per_s": {"rev-vdW-DF2": [-6.8, -3.5, -1.1], "r²SCAN+rVV10": [-7.9, -4.4, -2.0], "optB88-vdW": [-6.6, -3.3, -1.0], "RPBE": [-9.0, -5.3, -2.7], "range": [2.4, 2.0, 1.7], "range_without_RPBE": [1.3, 1.1, 1.0]}}, "backward": {"rev-vdW-DF2_zero_point_change_to_the_top_eV": -0.13, "rev-vdW-DF2_prefactor_over_the_top_at_300_°C_per_s": "1.6e+13", "log10_rate_constant_per_s": {"rev-vdW-DF2": [1.9, 4.0, 5.4], "r²SCAN+rVV10": [1.4, 3.5, 5.0], "optB88-vdW": [1.9, 3.9, 5.4], "RPBE": [0.8, 3.0, 4.6], "range": [1.1, 1.0, 0.8], "range_without_RPBE": [0.5, 0.5, 0.4]}}}, "in_rev-vdW-DF2": {"apart": {"Rh(CH2CHCHCH2)*": "Rh to 4 Rh; C to 1 Rh (×2)", "O*": "O to 4 Rh", "Rh*": "Rh to 4 Rh", "CH2CHCH(CH2)O*": "C to 1 Rh (×3); O to 2 Rh"}, "along_the_path": {"before": {"eV_against_the_top_on_the_structures_mesh": -1.43, "parting_Rh1–C7_Å": 2.72, "forming_C5–O12_Å": 2.89, "bonded": "Rh to 4 Rh; C to 1 Rh (×4); O to 4 Rh"}, "top": {"eV_against_the_top_on_the_structures_mesh": 0.0, "parting_Rh1–C7_Å": 2.85, "forming_C5–O12_Å": 2.0, "bonded": "Rh to 4 Rh; C to 1 Rh (×3); O to 2 Rh"}, "after": {"eV_against_the_top_on_the_structures_mesh": -0.55, "parting_Rh1–C7_Å": 2.9, "forming_C5–O12_Å": 1.46, "bonded": "Rh to 4 Rh; C to 1 Rh (×3); O to 2 Rh"}}, "at_the_top": {"bonds_to_the_slab_Å": {"Rh1–Rh(s)": [2.51, 2.52, 2.54, 2.57], "C2–Rh(s)": [2.18], "C7–Rh(s)": [2.14], "C9–Rh(s)": [2.12], "O12–Rh(s)": [1.9, 2.04]}, "own_bonds_Å": {"C2–C5": 1.44, "C5–C7": 1.47, "C7–C9": 1.47}, "bader_charge_e": -0.77, "bader_charges_e": {"Rh1": -0.02, "C2": -0.12, "C5": 0.09, "C7": -0.09, "C9": -0.11, "O12": -0.74}, "work_function_eV": {"clean": 5.37, "with_it": 4.61}, "d_band_centre_of_the_bonded_atoms_when_clean_eV": -1.69, "largest_move_of_a_slab_atom_Å": 0.26, "wavenumbers_cm-1": "384i 109 114 118 126 154 173 247 328 361 382 415 454 458 505 645 683 796 871 891 942 956 997 1056 1106 1140 1209 1339 1383 1399 2473 2898 2949 3018 3027 3070", "structure_Å": "Rh1 0.00 0.00 1.68; C2 0.55 -3.74 2.24; H3 -0.28 -3.02 2.09; H4 0.27 -4.65 2.77; C5 1.82 -3.16 2.55; H6 2.42 -3.59 3.37; C7 2.16 -1.80 2.13; H8 1.49 -1.06 2.68; C9 3.57 -1.39 2.11; H10 3.76 -0.36 2.45; H11 4.28 -2.11 2.54; O12 2.89 -4.43 1.43; Rh(s) 1.46 -1.45 0.14; Rh(s) 1.39 1.30 0.03; Rh(s) -1.32 -1.39 0.03; Rh(s) -1.35 1.33 0.03; Rh(s) 1.27 -4.16 0.22; Rh(s) 4.09 -1.38 0.05; Rh(s) 4.16 -4.11 0.05"}}, "run_times": ["a search for a fragment's poses with the learned potential PET-MAD (91 atoms): 659 s on 16 vCPUs (AMD EPYC).", "a search for a step's saddles with the learned potential PET-MAD (92 atoms): 5,142 s on 16 vCPUs (AMD EPYC).", "rev-vdW-DF2 search for a saddle and its ends in our DFT code, with the learned potential PET-MAD choosing the steps, 3 runs (92 atoms): 299 to 4,214 s each on 16 vCPUs (AMD EPYC, Intel Xeon).", "rev-vdW-DF2 relaxation of a slab in our DFT code (80 atoms): 67 s on 16 vCPUs (Intel Xeon).", "rev-vdW-DF2 single point on a slab in our DFT code, with a search for lower electronic states, 3 runs (80 to 92 atoms): 27 to 740 s each on 16 vCPUs (AMD EPYC).", "r²SCAN+rVV10 single point on a slab in our DFT code, with a search for lower electronic states, 2 runs (80 to 92 atoms): 194 to 283 s each on 16 vCPUs (AMD EPYC).", "optB88-vdW single point on a slab in our DFT code, with a search for lower electronic states, 2 runs (80 to 92 atoms): 53 to 112 s each on 16 vCPUs (AMD EPYC, Intel Xeon).", "RPBE single point on a slab in our DFT code, with a search for lower electronic states, 2 runs (80 to 92 atoms): 50 to 59 s each on 16 vCPUs (AMD EPYC).", "searches for saddles and their ends with a learned potential, and not DFT (92 atoms): 11 s on one shared H100.", "rev-vdW-DF2 force constants of an adsorbate by finite differences in our DFT code, 2 runs (92 atoms): 972 to 1,640 s each on 16 vCPUs (AMD EPYC, Intel Xeon)."]}